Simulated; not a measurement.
{"material": "amorphous SiO₂/largely crystalline HfO₂ with an oxide layer of 50% Lu and 50% Y", "family": "dipole layers between amorphous silica and largely crystalline hafnia", "design": {"dopant": "Lu", "codopant": "Y", "share": 50}, "added_cations_1e14_per_cm2": {"Lu": 3.63, "Y": 3.63}, "method": "Learned potentials made this structure. NEP89 quenched the two films, and PET-MAD relaxed them, and then, with every mass set to 25 u, melted the middle of the stack at 5000 K, held it at 3200 K for 4.5 ps, cooled it to 1400 K in 9 ps and then to 100 K, and relaxed it. r²SCAN at 500 eV (PAW, Γ point, dipole correction) then relaxed it for up to 12 steps, towards 0.12 eV/Å. Atoms tagged 0 stayed where the potentials put them, and those tagged 2 moved as one body. The undoped stacks' and crystalline oxides' values were calculated beforehand in the DFT code, with the same PAW files. A threshold shift is the vacuum step of a blank, which is the same stack with a layer of HfO₂, less this stack's.", "check_against_measurements": "This method missed its check: for six elements, differences between mean shifts were 0.32 V off, where 0.25 was allowed and predicting no change gives 0.44. That supports a large change's direction, and not its size. The other quantities are unchecked. No measured shift was compared for Lu. Measured with Y alone, in other stacks: −0.14 V for 0.1 nm of its oxide, and −0.22 V for 0.7 nm (Zheng et al., IEEE Transactions on Electron Devices, 2022).", "limits": "There is no silicon channel, gate metal or fixed charge, and the layer was put at the interface by hand. The potentials have no explicit long-range electrostatics. PET-MAD's energies favour large dipoles more than r²SCAN's do, so it probably exaggerates differences between layers. The slab's free faces can set its gap. The melt's height is fixed by an assumed volume for each oxide, which the added thickness mostly repeats.", "note": "This is one small glass. Its step scatters from glass to glass by 0.6 to 1.2 V, depending on the layer, so only the mean of many is a prediction. A state's shares are as the DFT code divides it among the atoms, and another division would give other shares.", "zero_of_the_shifts": "The blank only adds HfO₂ to HfO₂, which should shift nothing, yet its vacuum step lies 0.26 ± 0.05 V from that of the stack with no layer, for an unknown cause. So the zero of these shifts is unsure by about that much, and those from the blank were mostly more negative than the measured ones.", "threshold_shift_of_all_cells_V": {"mean": -0.373, "standard_error": 0.077, "cells": 128, "mean_from_the_stack_with_no_layer": -0.108}, "r2SCAN": {"vacuum_step_hafnia_less_silica_eV": -0.413, "slab_gap_eV": 4.334, "highest_filled_state_shares": {"Si": 0.0, "O": 0.95, "Hf": 0.04, "Y": 0.0, "Lu": 0.0}, "lowest_empty_state_shares": {"Si": 0.16, "O": 0.64, "Hf": 0.02, "Y": 0.13, "Lu": 0.04}, "threshold_shift_V": -1.562, "largest_force_left_eV_per_angstrom": 0.114, "dopants": {"Lu": {"effective_coordination_number": 5.14, "oxygen_bond_angstrom": 2.192, "share_of_its_oxygens_on_Si": 0.29, "share_of_its_oxygens_on_Hf": 0.65}, "Y": {"effective_coordination_number": 5.95, "oxygen_bond_angstrom": 2.299, "share_of_its_oxygens_on_Si": 0.43, "share_of_its_oxygens_on_Hf": 0.57}}, "Si_O_Si_bridges": 43, "oxygens_on_one_Si": 10, "O_O_bonds": 0}, "structure_from_the_learned_potentials": {"cell_angstrom": [10.5, 10.5, 29.0], "elements": "Si Si O O O Si O Si Si O O Si O O Si O O O O O O Si O O Si Si Si Si O O O Si O O O O Si O Si O O O O O Si O O O Si O O Si O Si O O Si O O O Si O Si O O O O O Si O Si O O O O Hf O Hf O Hf O O Hf O Hf Hf O O Hf O O O Hf O Hf O Hf O O O Hf O Hf O Hf Hf O Hf O O O O O O O O O O O O Hf O O O O Hf Hf O O Hf O O O Hf Hf Hf O Hf O O Hf O O O Y Lu O O O O Y O O Lu O O O Y O O O Y Lu Lu", "tags": "01101100010001111011011010111101100111011111110010010011101000001100010021211111222212222112121221111122111221211121212122121212122221222111221111111111111111111111", "positions_angstrom": [[5.265, 9.789, 6.132], [7.51, 5.834, 9.173], [0.356, 1.888, 18.121], [4.364, 3.748, 6.537], [8.617, 5.364, 10.256], [1.041, 5.715, 12.356], [2.082, 4.79, 7.187], [4.171, 7.804, 8.145], [0.012, 1.104, 6.859], [4.202, 0.272, 11.527], [4.382, 6.175, 7.864], [0.307, 8.926, 5.867], [2.952, 1.602, 7.342], [7.761, 1.628, 12.71], [9.807, 8.093, 11.204], [7.61, 4.136, 12.569], [6.288, 6.525, 12.644], [5.263, 8.869, 7.509], [9.069, 2.875, 10.614], [10.308, 9.599, 11.585], [6.665, 4.502, 8.657], [3.409, 9.643, 10.549], [1.789, 2.919, 9.103], [0.81, 10.486, 5.97], [5.822, 8.814, 15.37], [8.231, 9.89, 6.104], [1.165, 9.797, 12.426], [6.882, 7.584, 11.548], [2.64, 5.446, 11.953], [1.704, 0.841, 12.481], [0.596, 0.721, 8.357], [6.315, 5.025, 13.19], [7.225, 7.345, 18.267], [3.448, 6.298, 5.496], [4.139, 8.991, 5.206], [8.453, 7.687, 11.964], [3.236, 1.376, 12.407], [6.433, 2.719, 10.716], [2.056, 1.378, 8.675], [2.39, 9.0, 11.636], [9.456, 8.182, 9.643], [7.149, 9.606, 14.795], [6.643, 6.914, 10.042], [4.909, 4.345, 12.794], [9.821, 4.29, 10.225], [3.112, 2.814, 11.712], [1.498, 8.148, 5.076], [10.365, 4.466, 8.663], [7.778, 2.786, 11.596], [6.758, 9.815, 5.445], [2.825, 8.132, 7.287], [5.692, 3.53, 9.524], [8.307, 6.558, 7.956], [2.994, 7.885, 5.679], [3.99, 8.391, 9.68], [2.747, 0.263, 9.587], [3.744, 4.3, 11.661], [8.932, 0.849, 6.496], [0.489, 7.058, 11.592], [9.318, 9.075, 5.178], [3.603, 5.219, 6.757], [0.397, 2.699, 6.748], [4.455, 2.186, 7.143], [5.073, 0.924, 6.306], [4.48, 4.386, 10.195], [0.295, 4.521, 11.493], [5.297, 2.321, 8.542], [10.45, 8.149, 7.285], [1.056, 3.74, 7.857], [6.211, 9.008, 11.696], [9.045, 8.014, 8.115], [8.076, 9.159, 7.537], [2.104, 5.615, 23.864], [9.125, 1.316, 15.801], [9.099, 5.615, 23.861], [9.145, 8.293, 18.433], [9.108, 7.325, 16.491], [3.824, 5.83, 19.77], [6.32, 1.753, 15.384], [7.463, 0.629, 19.811], [9.092, 2.805, 23.92], [2.098, 0.364, 23.87], [0.35, 1.656, 23.498], [0.354, 0.403, 21.915], [7.43, 0.471, 16.42], [9.106, 9.494, 22.401], [9.104, 0.366, 23.872], [0.35, 3.129, 22.112], [3.851, 6.904, 23.496], [4.629, 9.208, 14.343], [5.613, 4.466, 20.29], [5.601, 8.054, 23.924], [7.308, 5.92, 19.844], [5.597, 0.364, 23.857], [2.14, 8.288, 18.281], [7.359, 0.397, 21.914], [2.102, 4.242, 22.393], [9.132, 4.512, 20.143], [2.151, 7.012, 19.916], [2.166, 1.773, 19.811], [5.604, 3.192, 18.708], [0.644, 4.582, 18.031], [9.097, 4.24, 22.395], [7.337, 5.651, 21.914], [0.412, 5.782, 19.797], [3.831, 0.594, 19.815], [2.181, 2.311, 16.37], [5.594, 4.244, 22.397], [2.104, 2.807, 23.921], [9.063, 6.989, 19.98], [2.101, 8.057, 23.922], [2.453, 10.051, 16.076], [1.992, 9.763, 20.253], [5.698, 9.712, 20.167], [7.356, 8.375, 22.112], [7.193, 1.932, 18.014], [5.596, 5.612, 23.875], [9.167, 9.689, 20.228], [3.839, 0.395, 21.909], [2.082, 4.481, 20.228], [5.602, 9.486, 22.393], [5.594, 2.805, 23.921], [0.348, 7.164, 18.296], [3.852, 8.371, 22.104], [3.73, 9.66, 18.458], [3.846, 1.655, 23.49], [2.173, 3.117, 18.27], [3.848, 3.119, 22.096], [7.1, 4.655, 18.181], [7.35, 6.904, 23.498], [0.354, 8.375, 22.102], [0.356, 5.652, 21.909], [7.344, 3.125, 22.102], [0.344, 0.543, 19.765], [0.354, 6.908, 23.492], [2.103, 9.493, 22.395], [3.856, 5.648, 21.913], [5.465, 8.443, 18.579], [5.662, 1.749, 20.11], [5.556, 6.989, 20.096], [7.347, 1.658, 23.492], [9.106, 8.055, 23.924], [3.896, 4.37, 18.3], [1.97, 7.346, 16.417], [3.998, 1.051, 15.971], [0.686, 0.716, 16.367], [5.87, 7.307, 15.792], [4.137, 1.859, 18.081], [9.093, 1.733, 19.937], [0.838, 5.815, 13.95], [9.132, 3.301, 18.254], [5.582, 9.758, 16.726], [7.774, 9.902, 18.136], [7.422, 6.015, 16.424], [6.654, 4.811, 14.742], [3.956, 7.191, 18.179], [9.039, 4.405, 16.124], [8.051, 3.041, 14.682], [4.092, 1.394, 13.752], [0.34, 9.745, 18.054], [0.99, 9.25, 13.907], [6.033, 0.148, 13.025], [0.266, 6.013, 16.169], [2.633, 8.414, 14.807]]}, "structure_after_r2SCAN": {"cell_angstrom": [10.5, 10.5, 29.0], "elements": "Si Si O O O Si O Si Si O O Si O O Si O O O O O O Si O O Si Si Si Si O O O Si O O O O Si O Si O O O O O Si O O O Si O O Si O Si O O Si O O O Si O Si O O O O O Si O Si O O O O Hf O Hf O Hf O O Hf O Hf Hf O O Hf O O O Hf O Hf O Hf O O O Hf O Hf O Hf Hf O Hf O O O O O O O O O O O O Hf O O O O Hf Hf O O Hf O O O Hf Hf Hf O Hf O O Hf O O O Y Lu O O O O Y O O Lu O O O Y O O O Y Lu Lu", "tags": "01101100010001111011011010111101100111011111110010010011101000001100010021211111222212222112121221111122111221211121212122121212122221222111221111111111111111111111", "positions_angstrom": [[5.265, 9.789, 6.132], [7.551, 5.789, 9.182], [0.715, 1.258, 17.977], [4.364, 3.748, 6.537], [8.65, 5.289, 10.26], [1.19, 5.704, 12.212], [2.082, 4.79, 7.187], [4.171, 7.804, 8.145], [0.012, 1.104, 6.859], [4.324, 0.222, 11.438], [4.382, 6.175, 7.864], [0.307, 8.926, 5.867], [2.952, 1.602, 7.342], [7.914, 1.4, 12.53], [9.919, 8.082, 11.17], [7.75, 3.927, 12.513], [6.572, 6.354, 12.763], [5.263, 8.869, 7.509], [9.19, 2.786, 10.538], [10.434, 9.56, 11.634], [6.665, 4.502, 8.657], [3.44, 9.629, 10.546], [1.795, 2.92, 9.1], [0.81, 10.486, 5.97], [6.07, 8.43, 15.307], [8.231, 9.89, 6.104], [1.275, 9.778, 12.502], [7.022, 7.436, 11.614], [2.771, 5.41, 11.814], [1.858, 0.803, 12.526], [0.596, 0.721, 8.357], [6.498, 4.812, 13.196], [7.636, 6.765, 18.181], [3.448, 6.298, 5.496], [4.139, 8.991, 5.206], [8.605, 7.613, 11.954], [3.412, 1.292, 12.4], [6.531, 2.64, 10.646], [2.056, 1.378, 8.675], [2.498, 8.971, 11.712], [9.476, 8.232, 9.634], [7.395, 9.121, 14.618], [6.697, 6.81, 10.111], [5.033, 4.303, 12.761], [9.87, 4.242, 10.218], [3.246, 2.753, 11.759], [1.498, 8.148, 5.076], [10.365, 4.466, 8.663], [7.89, 2.622, 11.496], [6.758, 9.815, 5.445], [2.825, 8.132, 7.287], [5.756, 3.491, 9.518], [8.307, 6.558, 7.956], [2.994, 7.885, 5.679], [3.982, 8.37, 9.67], [2.711, 0.244, 9.609], [3.863, 4.238, 11.644], [8.932, 0.849, 6.496], [0.625, 7.027, 11.424], [9.318, 9.075, 5.178], [3.603, 5.219, 6.757], [0.397, 2.699, 6.748], [4.455, 2.186, 7.143], [5.073, 0.924, 6.306], [4.55, 4.334, 10.177], [0.378, 4.489, 11.454], [5.297, 2.321, 8.542], [10.45, 8.149, 7.285], [1.056, 3.74, 7.857], [6.276, 8.818, 11.708], [9.045, 8.014, 8.115], [8.076, 9.159, 7.537], [2.476, 4.844, 23.659], [9.443, 0.929, 15.605], [9.472, 4.844, 23.656], [9.537, 7.688, 18.294], [9.454, 6.824, 16.318], [4.165, 5.127, 19.588], [6.649, 1.245, 15.148], [7.824, -0.074, 19.605], [9.465, 2.035, 23.715], [2.471, -0.406, 23.665], [0.723, 0.886, 23.293], [0.727, -0.368, 21.71], [7.814, -0.037, 16.23], [9.479, 8.723, 22.196], [9.477, -0.405, 23.667], [0.722, 2.358, 21.907], [4.224, 6.134, 23.292], [4.846, 8.8, 14.305], [5.992, 3.761, 20.108], [5.974, 7.284, 23.719], [7.688, 5.261, 19.679], [5.97, -0.406, 23.652], [2.474, 7.649, 18.213], [7.732, -0.373, 21.709], [2.475, 3.472, 22.188], [9.482, 3.798, 19.94], [2.48, 6.282, 19.795], [2.531, 1.023, 19.65], [5.964, 2.542, 18.531], [0.983, 3.944, 17.84], [9.469, 3.469, 22.19], [7.71, 4.88, 21.709], [0.751, 5.09, 19.614], [4.243, -0.11, 19.618], [2.485, 1.773, 16.208], [5.967, 3.474, 22.192], [2.476, 2.036, 23.716], [9.461, 6.289, 19.82], [2.474, 7.286, 23.717], [2.807, 9.562, 15.953], [2.33, 8.995, 20.033], [6.097, 8.994, 19.903], [7.728, 7.604, 21.907], [7.54, 1.338, 17.807], [5.969, 4.842, 23.67], [9.513, 8.98, 20.038], [4.212, -0.375, 21.704], [2.438, 3.727, 20.018], [5.975, 8.716, 22.188], [5.967, 2.034, 23.716], [0.706, 6.502, 18.122], [4.225, 7.601, 21.899], [4.091, 8.964, 18.262], [4.219, 0.885, 23.285], [2.513, 2.455, 18.157], [4.221, 2.348, 21.891], [7.449, 4.059, 17.984], [7.723, 6.134, 23.293], [0.727, 7.604, 21.897], [0.728, 4.882, 21.704], [7.717, 2.354, 21.897], [0.713, -0.125, 19.574], [0.727, 6.138, 23.287], [2.476, 8.722, 22.19], [4.228, 4.878, 21.708], [5.762, 7.7, 18.294], [6.039, 1.053, 19.908], [5.885, 6.282, 19.851], [7.72, 0.888, 23.288], [9.479, 7.284, 23.719], [4.268, 3.707, 18.107], [2.28, 6.904, 16.228], [4.306, 0.563, 15.852], [1.015, 0.153, 16.131], [6.138, 6.989, 15.977], [4.45, 1.224, 17.958], [9.44, 1.036, 19.74], [1.117, 5.858, 13.805], [9.498, 2.649, 18.045], [5.932, 9.425, 16.63], [8.295, 9.35, 17.85], [7.766, 5.538, 16.329], [6.807, 4.435, 14.719], [4.216, 6.48, 18.012], [9.355, 3.97, 15.912], [8.282, 2.638, 14.558], [4.331, 1.193, 13.695], [0.71, 9.112, 17.874], [1.1, 9.25, 13.997], [6.218, -0.057, 13.033], [0.603, 5.528, 16.049], [2.762, 8.008, 14.602]]}, "run_times": ["melt and quench of 2 cells with the learned potential PET-MAD, 64 runs (164 atoms): 2,047 to 5,212 s each on 4 vCPUs (AMD EPYC, Intel Xeon).", "r²SCAN relaxation, 128 runs (164 atoms): 135 to 1,045 s each on 16 vCPUs (AMD EPYC, Intel Xeon).", "HSE06 single point, 4 runs (164 atoms): 810 to 1,024 s each on 16 vCPUs (Intel Xeon)."]}